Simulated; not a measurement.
{"formula": "RbAcAu2Sb2", "space_group": "P-3m1", "property": "orbital make-up of the electronic states", "method": {"name": "r²SCAN+rVV10, with Löwdin's projections of the states", "program": "our DFT code", "known_error": "In our tests on 61 crystals, our DFT code and VASP agreed within 0.05 eV on a centre and 1 point on a share nine times in ten, but another choice of orbitals often changes a share by 10 to 60% of itself, and typically moves a centre by 0.1 eV, or by 0.3 for an early metal's d and 0.7 for a metal's p."}, "notes": ["Our DFT code projects the states on free atoms' orbitals, made orthogonal by Löwdin's method, and our own script averages over energy, so counts and shares are approximate.", "A shell's centre is the mean energy of the middle 80% of its filled states, over all its element's atoms, and its marks are the means around their 10% and 90% points. Its count includes its share of the bonds, so a formally empty shell has one too.", "Energies are from the Fermi level, and states are counted down to −12 eV, or −17 for Rb 4p, Ac 6d, Sb 5s and Sb 5p. A shell may have gaps between its marks, so its centre is a mean and needn't be a level. Weight in a distant band can pull a mark far out, and the centre too.", "Densities of states are of both spins, and are converged to about 5%, except beside narrow peaks and in dips. Those at the Fermi level are averaged over about 0.1 eV, so beside a steep edge they take in its tail.", "The empty d shell of Rb isn't projected on, though those of Ca, Sr and Ba are. So the other atoms' figures take in part of that weight, and can read up to about a fifth higher than they would beside one of those three.", "The rest of the states lies in shells that aren't named, such as most elements' outer s, or in no orbital, as between the atoms. Most metals' empty p shells aren't projected on, so their neighbours' counts and shares take in part of that weight.", "The d shell of Ac is wide enough to take in part of the neighbours' states, so its weight in the filled states and at the Fermi level can be too high.", "The f shell of Ac is empty in the free atom, so its count is mixed in from other states, and its weight in the filled states and at the Fermi level depends much on the projection.", "These states are calculated without spin–orbit coupling, which would split Au 5d, Rb 4p and Sb 5p."], "structure": {"cell": {"a": 4.728, "c": 9.601}, "sites": [["Rb", "1a", 0, 0, 0], ["Ac", "1b", 0, 0, 0.5], ["Au", "2d", "1/3", "2/3", 0.2888], ["Sb", "2d", "1/3", "2/3", 0.7294]], "relaxed_in": "r²SCAN+rVV10", "starting_structure": "a calculated one from the Alexandria database"}, "values": {"filled_shells": {"Rb 4p": {"electrons_per_atom": 6.0, "centre_eV": -12.12, "lower_mark_eV": -12.2, "upper_mark_eV": -12.0}, "Ac 6d": {"electrons_per_atom": 2.1, "centre_eV": null, "lower_mark_eV": null, "upper_mark_eV": -1.0}, "Ac 5f": {"electrons_per_atom": 0.5, "centre_eV": -3.33, "lower_mark_eV": -8.4, "upper_mark_eV": -1.0}, "Au 5d": {"electrons_per_atom": 9.6, "centre_eV": -4.96, "lower_mark_eV": -5.8, "upper_mark_eV": -3.8}, "Sb 5s": {"electrons_per_atom": 1.6, "centre_eV": -9.56, "lower_mark_eV": -10.4, "upper_mark_eV": -4.5}, "Sb 5p": {"electrons_per_atom": 3.9, "centre_eV": -2.73, "lower_mark_eV": -5.9, "upper_mark_eV": -1.1}}, "states_at_the_fermi_level_per_eV_per_atom": 0.15, "mean_states_per_eV_per_atom_in_ranges_from_the_fermi_level": {"−1.5 to 0 eV": 0.46, "−0.3 to 0 eV": 0.062, "0 to 0.3 eV": 0.22, "0 to 1.5 eV": 0.27}, "shares_at_the_fermi_level_percent": {"Ac 6d": 46, "Sb 5p": 28, "Au 5d": 8, "Ac 5f": 3, "Sb 5s": 2, "the rest": 13}, "states_at_the_fermi_level_per_eV_per_atom_of_its_element": {"Ac 6d": 0.41, "Ac 5f": 0.028, "Au 5d": 0.035, "Sb 5s": 0.008, "Sb 5p": 0.13}}, "ground_state": {"method": "r²SCAN+rVV10", "program": "our DFT code", "energy_above_hull_meV_per_atom": 0, "magnetic_order": "none"}, "notes_on_the_results": {"notes": ["Part of Ac 6d lies far down, among the s bands, which pull its lower mark down to −8.9 eV, and can pull its centre too, which comes out at −3.55 eV, so neither is given as a value.", "Within 1.5 eV of the Fermi level the density of states, per eV and atom and averaged over about 0.1 eV, is highest (1.74) at −1.20 eV. It stays above half of that from −1.43 to −1.07 eV. Within 1.5 eV of the Fermi level it is lowest (0.044) at −0.20 eV."]}, "run_times": {"this_property": ["Our DFT code, r²SCAN+rVV10 single point with density of states (6 atoms, 324 k-points, 1,792-point k-mesh for the density of states): 26 s on 16 vCPUs (Intel Xeon)."]}}